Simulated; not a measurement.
{"formula": "CaGa4O7", "space_group": "C2/c", "property": "a calculation that gave no result", "of": {"calculation": "a search for hops corrected by DFT", "settings": {"ion": "Ca", "by": "interstitial", "directions": 3}}, "method": {"name": "a search for hops corrected by DFT, for the crystal as relaxed in r²SCAN", "program": "UPET 0.3.1, and the DFT code"}, "notes": ["The remaining notes are on the crystal's structure and ground state.", "The gap in r²SCAN is typically 20 to 30% too narrow, by our tests."], "structure": {"cell": {"a": 13.113, "b": 9.119, "c": 5.617, "beta": 104.78}, "sites": [["Ca", "4e", 0, 0.2066, 0.25], ["Ga", "8f", 0.121, 0.4365, 0.7447], ["Ga", "8f", 0.16, 0.0852, 0.8134], ["O", "4e", 0, 0.464, 0.25], ["O", "8f", 0.1136, 0.25, 0.6355], ["O", "8f", 0.1141, 0.0659, 0.0935], ["O", "8f", 0.1929, 0.4384, 0.0801]], "relaxed_in": "r²SCAN", "starting_structure": "a measured one from the Crystallography Open Database"}, "ground_state": {"method": "r²SCAN", "program": "dft", "energy_above_hull_meV_per_atom": 0, "magnetic_order": "none"}, "notes_on_the_results": {"notes": ["No barrier is given for interstitial Ca in all three directions, since DFT moves the saddle's atoms so far from the learned potential's places that it may be another one. The search ran in the learned potential PET-MAD, in a supercell of 48 atoms that repeats every 8.7 Å, with the crystal's lattice held. The interstitial is made by adding Ca²⁺, against a uniform background charge. As the potential relaxes it in this supercell, without DFT, the interstitial is at (0.27, 0.25, 0.57), with 4 O at 2.23 to 2.48 Å, 2 more O at 2.64 Å and 6 Ga at 2.94 to 3.29 Å. Energies are counted from the interstitial's lowest form, and the potential's values, in the same supercell, are in brackets. Those values, all of the potential's other figures below and the lengths of the hops come from structures that the potential relaxed and DFT didn't. The hop calculated in r²SCAN is one of 5.08 Å, with its saddle at 3.98 eV (2.68). The potential's own energies, on structures that it relaxed and DFT didn't, give 2.68 eV in this supercell. Taken as they stand, DFT's give a path in all three directions at 3.98 eV. That figure fails a check, so it may be far off, and doesn't count as a value. The path also needs 2 other kinds of hop, with lower saddles, which only the potential calculated. In the supercell the potential has 0.97 eV for the saddle that limits its own easiest path, and on the same structures, with no atom moved, a second potential, PET-OMat, has 1.11 eV."]}, "run_times": {"this_calculation": ["The learned potential PET-MAD, relaxations and nudged elastic bands for an interstitial's hops, then single points of the smaller cell in PET-OMat (49 atoms, at least 10 paths, minima and saddles relaxed again with 289 atoms): 41 min on 16 vCPUs (AMD EPYC).", "The learned potential PET-MAD, finite-difference Hessian to precondition DFT's steps, 2 runs (49 atoms): 34 to 44 s each on 4 vCPUs (AMD EPYC).", "r²SCAN single point, 13 runs (49 atoms, 1 k-point, charged cell): 9 to 14 s each on 4 vCPUs (AMD EPYC), summing to 2.4 min.", "Together these used 11 vCPU-hours."]}}